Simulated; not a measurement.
{"formula": "SrGeSe2", "space_group": "Pmc2_1", "property": "band gap", "method": {"name": "HSE06, without phonons or spin–orbit coupling, but for the values that name the coupling", "program": "dft", "known_error": "In our tests on 150 semiconductors to which it gave 1 to 4 eV, HSE06 missed the measured gap by 0.3 eV on average, and was up to about 1 eV too narrow in ionic ones."}, "notes": ["HSE06's band edges were sought on its k-mesh, at points where the ground state's bands lie at or near their edges, and where its own levels pointed to a narrower gap. So a place that symmetry doesn't fix is usually taken from those bands, and is only rough.", "In our tests on 16 gaps under 4 eV, HSE06 with the coupling was 0.2 eV narrower than measured on average, and it can be 1 eV narrower in an ionic crystal.", "Coordinates of k are in the reciprocal axes of the conventional cell."], "values": {"band_gap_eV": 1.17, "gap_type": "indirect", "valence_top_at": "near k = (0.07, 0.49, 0.02)", "conduction_bottom_at": "zone-boundary point k = (0, 0.5, 0)", "least_direct_gap_eV": 1.21, "least_direct_gap_at": "zone-boundary point k = (0, 0.5, 0)", "band_gap_with_spin_orbit_eV": 1.08}, "structure": {"cell": {"a": 4.204, "b": 4.282, "c": 11.469}, "sites": [["Sr", "2a", 0, 0.2165, 0], ["Ge", "2b", 0.5, 0.3665, 0.2294], ["Se", "2a", 0, 0.2639, 0.718], ["Se", "2b", 0.5, 0.2851, 0.4377]], "relaxed_in": "r²SCAN+rVV10", "starting_structure": "a calculated one from the Open Quantum Materials Database"}, "ground_state": {"method": "r²SCAN+rVV10", "program": "dft", "energy_above_hull_meV_per_atom": 42, "band_gap_eV": 0.95, "magnetic_order": "none"}, "notes_on_the_results": {"notes": ["At their nearest, the two edges' k-points lie 0.10 Å⁻¹ apart.", "The gap with spin–orbit coupling is HSE06's, less the 0.09 eV that the coupling takes from the gap in r²SCAN on this structure."]}, "run_times": {"this_property": ["HSE06 single point with band energies (8 atoms, 96 k-points, bands at 4 k-points): 35 s on 16 vCPUs (AMD EPYC).", "r²SCAN single point, 2 runs (8 atoms): 10 s (50 k-points) and 25 s (196 k-points) on 4 vCPUs (Intel Xeon 6975P-C).", "r²SCAN single point with band energies, 5 runs (8 atoms, 50 k-points): from 5 s (bands at 6 k-points) to 40 s (bands at 86 k-points) on 4 vCPUs, summing to 71 s.", "r²SCAN+SOC single point with band energies (8 atoms, 50 k-points, with a search for the band edges over many further k-points): 50 s on 16 vCPUs (AMD EPYC).", "Together these used 30 vCPU-minutes.", "Of these, the runs added for a study of the band edges with spin–orbit coupling (methods run: r²SCAN, r²SCAN+SOC) used 20 vCPU-minutes.", "A calculation may also rest on runs that weren't added for it."]}}